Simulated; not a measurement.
{"formula": "La2Ni4InAs3", "space_group": "P-4m2", "property": "band gap", "method": {"name": "HSE06, without phonons or spin–orbit coupling, but for the values that name the coupling", "program": "dft", "known_error": "In our tests HSE06 closed several narrow gaps, of up to 0.3 eV, and an optical one of 0.75 eV. A zero can also be false where the real crystal has a lower symmetry."}, "values": {"band_gap_eV": 0.0, "band_gap_with_spin_orbit_eV": 0.0}, "structure": {"cell": {"a": 4.206, "c": 9.997}, "sites": [["La", "2g", 0, 0.5, 0.2336], ["Ni", "1a", 0, 0, 0], ["Ni", "1b", 0.5, 0.5, 0], ["Ni", "2g", 0, 0.5, 0.6402], ["In", "1c", 0.5, 0.5, 0.5], ["As", "1d", 0, 0, 0.5], ["As", "2g", 0, 0.5, 0.8765]], "relaxed_in": "r²SCAN", "starting_structure": "a calculated one from the Alexandria database"}, "ground_state": {"method": "r²SCAN", "program": "dft", "energy_above_hull_meV_per_atom": 77, "band_gap_eV": 0.0, "magnetic_order": "none"}, "notes_on_the_results": {"notes": ["When HSE06 is made self-consistent with spin–orbit coupling, there is still no gap."]}, "run_times": {"this_property": ["HSE06 single point with band energies (10 atoms, 147 k-points, bands at 10 k-points): 54 s on 16 vCPUs (AMD EPYC).", "r²SCAN+SOC single point with band energies (10 atoms, 144 k-points, with a search for the band edges over many further k-points): 47 s on 16 vCPUs (AMD EPYC).", "HSE06+SOC single point with band energies (10 atoms, 147 k-points, bands at 3 k-points): 4.9 min on 32 vCPUs (AMD EPYC).", "Together these used 3.1 vCPU-hours."]}}